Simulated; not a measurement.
{"formula": "K2MnF4", "space_group": "I4/mmm", "property": "dielectric response", "method": {"name": "r²SCAN+U (U = 1.7 eV on Mn) finite displacements for the vibrations and the Born charges, by forces and Berry phases, and HSE06 perturbation theory for the electronic permittivity, at 0 K, in its magnetic order and averaged over that order's domains", "program": "our DFT code", "known_error": "In our tests of this method on magnetic insulators in which HSE06 gave a value, most of them with a U, the electronic permittivity was typically 5% from the measured one (12 crystals, whose mean errors reached 10%), and the static one typically 7% (15, many measured at room temperature, whose mean errors reached 21%)."}, "notes": ["Perturbation theory here doesn't take r²SCAN with spin, so the electronic permittivity is HSE06's, on the same structure.", "The indices and the reflectance, at normal incidence, hold well below the gap and above the vibrations, and the polarisability is by Clausius and Mossotti's relation. A single permittivity is a mean over directions, and the single index and the reflectance follow from the mean electronic permittivity. The principal indices are listed lowest first, and the birefringence is their spread.", "Tensors have x along a and y in the plane of a and b, and a Born tensor is that of the atom at its site's listed position, with a row for each direction of the field. An element's sites are numbered in the structure's order.", "The listed frequencies are harmonic, at Γ and transverse, with each degenerate set given once. Stability away from Γ wasn't calculated.", "The remaining notes are on the crystal's structure and ground state.", "In our tests on five chlorides and bromides, the gap in r²SCAN with a U was up to 1.5 eV too narrow. We have tested no fluoride, whose gap may be several eV too narrow.", "r²SCAN+U can choose the wrong magnetic order, or give one to a crystal that really has none."], "caution": "The crystal's structure or ground state is in some doubt; see the notes after the results.", "structure": {"cell": {"a": 4.176, "c": 13.204}, "sites": [["K", "4e", 0, 0, 0.3546], ["Mn", "2a", 0, 0, 0], ["F", "4c", 0, 0.5, 0], ["F", "4e", 0, 0, 0.1597]], "relaxed_in": "r²SCAN+U (U = 1.7 eV on Mn)", "starting_structure": "a calculated one from the Materials Project"}, "values": {"static_permittivity": 10.3, "electronic_permittivity": 2.02, "ionic_permittivity": 8.31, "refractive_index": 1.42, "principal_refractive_indices": [1.416, 1.424, 1.424], "birefringence": 0.007, "reflectance_below_the_gap": 0.03, "electronic_polarisability_Å3_per_formula_unit": 6.97, "static_permittivity_tensor": [[12.8, 0, 0], [0, 12.8, 0], [0, 0, 5.36]], "electronic_permittivity_tensor": [[2.03, 0, 0], [0, 2.03, 0], [0, 0, 2.01]], "born_charges_e": [{"site": "K", "mean": 1.16, "tensor": [[1.14, 0, 0], [0, 1.14, 0], [0, 0, 1.22]]}, {"site": "Mn", "mean": 2.24, "tensor": [[2.3, 0, 0], [0, 2.3, 0], [0, 0, 2.11]]}, {"site": "F1", "mean": -1.15, "tensor": [[-0.9, 0, 0], [0, -1.75, 0], [0, 0, -0.81]]}, {"site": "F2", "mean": -1.13, "tensor": [[-0.96, 0, 0], [0, -0.96, 0], [0, 0, -1.46]]}], "infrared_active_frequencies_cm-1": [82, 128, 161, 179, 237, 345, 436], "permittivity_that_each_adds": [5.58, 0.26, 0.65, 1.05, 0.13, 0.34, 0.3], "other_optical_frequencies_cm-1": [87, 125, 146, 181, 352], "highest_polar_longitudinal_frequency_cm-1": 496}, "measured": ["Measured: size of the birefringence 0.0042 (at 632.8 nm, 300 K)."], "ground_state": {"method": "r²SCAN+U", "program": "our DFT code", "energy_above_hull_meV_per_atom": 1, "magnetic_order": "antiferromagnetic"}, "repeats": [{"of": "the dielectric response", "report": ["The electronic permittivity wasn't repeated. ", "VASP calculated the Born charges from Berry phases, and the vibrations at Γ from displacements, in r²SCAN+U, for the crystal as our DFT code relaxed it, in its magnetic order and averaged over that order's domains.", "Born charges in e, as means over directions: K +1.16, Mn +2.23, F1 −1.15 (principal values −1.73, −0.91 and −0.81), F2 −1.13 (principal values −1.46, −0.96 and −0.96).", "Optical vibrations at Γ, without the longitudinal shift, in cm⁻¹: 82* (×2), 86 (×2), 126 (×2), 130* (×2), 148, 159*, 180, 183* (×2), 239*, 346*, 351, 440* (×2). Those marked * are infrared-active. The lowest one's kinetic energy is 55% F and 42% K, and the highest one's 83% F and 17% Mn. With our DFT code's electronic permittivity, the highest frequency with the field of a long polar wave is 497 cm⁻¹.", "With our DFT code's electronic part, whose mean is 2.02, VASP's charges and vibrations give a static permittivity of 12.8 in the plane of a and b and 5.39 along c, with a mean of 10.3. The polar vibrations' mean frequency, weighted by what each adds and taken over inverse squares, is 95 cm⁻¹.", "The repeat took the electronic permittivity from our DFT code, so it doesn't test that."]}], "notes_on_the_results": {"notes": ["Of the 8.31 that the ions add to the mean permittivity, 5.58 comes from the vibration at 82 cm⁻¹ (kinetic energy 56% F and 41% K) and 1.05 from that at 179 cm⁻¹ (56% F and 43% Mn). The polar vibrations' mean frequency, weighted by what each adds and taken over inverse squares, is 96 cm⁻¹.", "The lowest optical vibration's kinetic energy is 56% F and 41% K, and the highest one's 83% F and 17% Mn.", "The structure's symmetry forbids piezoelectricity.", "For comparison, the crystal was relaxed again and calculated wholly in PBEsol, with a U of 3.9 eV on Mn. Its volume there is 0.1% larger. Its gap on the k-mesh is then 3.72 eV. That gives a mean electronic permittivity of 2.17 and a static one of 14.9, with the lowest vibration at 64 cm⁻¹. That relaxation, and any run in PBEsol with phonons or Berry phases, count in this record's times, but not in its values.", "The remaining notes are on the crystal's structure and ground state.", "Learned potentials relaxed some other structures of this formula and put them higher, and DFT didn't calculate them, so one may still be lower."]}, "run_times": {"this_property": ["Our DFT code, r²SCAN+U finite-difference Γ-point phonons with their ground state (14 atoms, 36 k-points, spin-polarised): 56 s on 16 vCPUs (AMD EPYC).", "Our DFT code, r²SCAN+U single point with Berry-phase polarisation, 8 runs (14 atoms, 4×4×4 k-mesh, spin-polarised): 13 to 24 s each on 4 vCPUs (AMD EPYC), summing to 2.9 min.", "Our DFT code, r²SCAN+U single point with Berry-phase polarisation, 3 runs (14 atoms, 4×4×4 k-mesh, spin-polarised): 12 to 13 s each on 16 vCPUs (AMD EPYC), summing to 38 s.", "Our DFT code, HSE06 single point (14 atoms, 16 k-points, spin-polarised): 13 s on 16 vCPUs (AMD EPYC).", "Our DFT code, HSE06 DFPT permittivity and Born charges with their ground state (14 atoms, 16 k-points, further k-points of its own for the field's response, spin-polarised): 2.5 min on 16 vCPUs (AMD EPYC).", "Our DFT code, PBEsol+U single point, 2 runs (14 atoms, spin-polarised): 8 s (36 k-points) and 19 s (200 k-points) on 4 vCPUs (AMD EPYC).", "Our DFT code, PBEsol+U relaxation (14 atoms, 36 k-points, spin-polarised, 5 steps): 17 s on 4 vCPUs (AMD EPYC).", "Our DFT code, PBEsol+U single point with band energies, 2 runs (14 atoms, 200 k-points, spin-polarised): 8 s (bands at 18 k-points) and 16 s (bands at 77 k-points) on 16 vCPUs (AMD EPYC).", "Our DFT code, PBEsol+U DFPT Γ-point phonons, permittivity and Born charges with their ground state (14 atoms, 36 k-points, further k-points of its own for the field's response, spin-polarised): 27 s on 16 vCPUs (AMD EPYC).", "Together these used 96 vCPU-minutes."]}}